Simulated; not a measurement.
{"formula": "Y3Ag3TeS8", "space_group": "R-3m", "property": "orbital make-up of the electronic states", "method": {"name": "r²SCAN, with Löwdin's projections of the states", "program": "our DFT code", "known_error": "In our tests on 61 crystals, our DFT code and VASP agreed within 0.05 eV on a centre and 1 point on a share nine times in ten, but another choice of orbitals often changes a share by 10 to 60% of itself, and typically moves a centre by 0.1 eV, or by 0.3 for an early metal's d and 0.7 for a metal's p."}, "notes": ["Our DFT code projects the states on free atoms' orbitals, made orthogonal by Löwdin's method, and our own script averages over energy, so counts and shares are approximate.", "A shell's centre is the mean energy of the middle 80% of its filled states, over all its element's atoms, and its marks are the means around their 10% and 90% points. Its count includes its share of the bonds, so a formally empty shell has one too.", "Energies are from the valence-band top, and states are counted down to −12 eV, or −17 for Y 4d, Te 5s, Te 5p and S 3p. A shell may have gaps between its marks, so its centre is a mean and needn't be a level. Weight in a distant band can pull a mark far out, and the centre too.", "The shares of the highest filled and the lowest empty state are means over any states that are degenerate with them. Those within 0.3 eV can differ, since a flatter band nearby can outweigh that state.", "The rest of the states lies in shells that aren't named, such as most elements' outer s, or in no orbital, as between the atoms. Most metals' empty p shells aren't projected on, so their neighbours' counts and shares take in part of that weight.", "The d shell of Y is wide enough to take in part of the neighbours' states, so its weight in the filled states can be too high.", "These states are calculated without spin–orbit coupling, which would split Te 5p.", "The remaining notes are on the crystal's structure and ground state.", "r²SCAN puts Cu's and Ag's filled d levels too high, so such a compound's gap is typically 0.6 to 1.1 eV too narrow, and can close."], "values": {"filled_shells": {"Ag 4d": {"electrons_per_atom": 9.9, "centre_eV": -2.78, "lower_mark_eV": -3.8, "upper_mark_eV": -1.1}, "Y 4d": {"electrons_per_atom": 1.7, "centre_eV": null, "lower_mark_eV": null, "upper_mark_eV": -0.8}, "Te 5s": {"electrons_per_atom": 2.0, "centre_eV": -11.2, "lower_mark_eV": -14.5, "upper_mark_eV": -1.5}, "Te 5p": {"electrons_per_atom": 2.9, "centre_eV": null, "lower_mark_eV": null, "upper_mark_eV": -3.1}, "S 3p": {"electrons_per_atom": 4.8, "centre_eV": -2.61, "lower_mark_eV": -4.6, "upper_mark_eV": -0.6}}, "shares_within_0.3_eV_of_the_valence_band_top_percent": {"S 3p": 68, "Ag 4d": 19, "Te 5s": 5, "Y 4d": 5, "the rest": 3}, "shares_within_0.3_eV_of_the_conduction_band_bottom_percent": {"Te 5p": 47, "S 3p": 28, "Y 4d": 13, "the rest": 12}, "shares_of_the_highest_filled_state_percent": {"S 3p": 72, "Ag 4d": 23, "Te 5s": 2, "Y 4d": 1, "the rest": 2}, "shares_of_the_lowest_empty_state_percent": {"Te 5p": 48, "S 3p": 37, "the rest": 15}}, "structure": {"cell": {"a": 7.95, "c": 18.737}, "sites": [["Ag", "9d", 0.5, 0, 0.5], ["Y", "9e", 0.5, 0, 0], ["Te", "3a", 0, 0, 0], ["S", "6c", 0, 0, 0.2542], ["S", "18h", 0.1614, 0.8386, 0.0786]], "relaxed_in": "r²SCAN", "starting_structure": "a calculated one from the Alexandria database"}, "ground_state": {"method": "r²SCAN", "program": "our DFT code", "energy_above_hull_meV_per_atom": 51, "magnetic_order": "none"}, "notes_on_the_results": {"notes": ["Part of Y 4d lies far down, among the s bands, which pull its lower mark down to −12.4 eV, and can pull its centre too, which comes out at −3.86 eV, so neither is given as a value.", "Part of Te 5p lies far down, among the s bands, which pull its lower mark down to −12.5 eV, and can pull its centre too, which comes out at −5.62 eV, so neither is given as a value."]}, "run_times": {"this_property": ["Our DFT code, r²SCAN single point with density of states (15 atoms, 4×4×4 k-mesh, 9×9×9 k-mesh for the density of states): 20 s on 16 vCPUs (AMD EPYC)."]}}